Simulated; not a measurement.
{"formula": "NaVSi2O6", "space_group": "C2/c", "property": "relaxed structure and ground state", "method": {"name": "HSEsol", "program": "dft", "in_general": "The crystal is relaxed with density functional theory in a plane-wave PAW code, using HSEsol, a hybrid of PBEsol with a quarter of exact exchange at short range, with spin. DFT starts from a learned potential's guess (PET-MAD or PET-OMat) where that lies near the starting structure, and from the starting structure too where the guess goes far. A few collinear magnetic orders are tried wherever a moment survives, and the relaxation keeps the starting symmetry unless such an order lowers it. All this is at 0 K, for perfectly ordered crystals, without zero-point energy, spin–orbit coupling, a Hubbard U or long-range dispersion forces. Here r²SCAN relaxes each crystal first and searches its magnetic orders. HSEsol then relaxes it again on a coarser k-mesh, and its energy is corrected to the usual mesh by the change that r²SCAN shows between the two. In HSE06, where we tested it, that leaves an error of about 2 meV per atom in an insulator, and up to 20 in a metal. Where both functionals give a crystal no moments and a gap of over 0.15 eV, and r²SCAN shows that the coarser mesh displaces its structure, that is corrected in the same way.", "caveats": ["HSEsol keeps HSE06's screening length, which HSE06's authors chose partly by its agreement with 13 solids' measured band gaps, and this crystal may have been among them."]}, "structure": {"cell": {"a": 9.592, "b": 8.647, "c": 5.269, "beta": 106.75}, "sites": [["Na", "4e", 0, 0.199, 0.25], ["V", "4e", 0, 0.5931, 0.25], ["Si", "8f", 0.2085, 0.0915, 0.7603], ["O", "8f", 0.1153, 0.4191, 0.1454], ["O", "8f", 0.1375, 0.2586, 0.6924], ["O", "8f", 0.1476, 0.0099, 0.9871]], "relaxed_in": "HSEsol", "starting_structure": "a measured one from the Crystallography Open Database", "before_relaxation": {"space_group": "C2/c", "cell": {"a": 9.634, "b": 8.741, "c": 5.296, "beta": 106.9}, "sites": [["Na", "4e", 0, 0.1986, 0.25], ["V", "4e", 0, 0.5949, 0.25], ["Si", "8f", 0.2082, 0.0906, 0.7608], ["O", "8f", 0.1153, 0.4205, 0.144], ["O", "8f", 0.139, 0.2569, 0.6946], ["O", "8f", 0.1476, 0.0092, 0.9868]]}}, "values": {"volume_Å3_per_atom": 10.46, "density_g_per_cm3": 3.59, "formation_energy_eV_per_atom": -2.846, "band_gap_eV": 3.19, "least_direct_gap_eV": 3.2, "magnetic_order": "antiferromagnetic", "net_spin_moment_μB_per_formula_unit": 0.0, "largest_atomic_spin_moment_μB": 1.5}, "measured": ["Measured at 296 K: a = 9.634 Å, b = 8.741 Å, c = 5.296 Å and β = 106.90° (Ohashi et al., Acta Crystallographica C, 1994; COD 2010143). The relaxed volume is 1.9% smaller. In the measured cell, the relaxed fractional coordinates put every atom within 0.03 Å of its measured place."], "notes_on_the_results": {"notes": ["Relaxed NaVSi₂O₆: space group C2/c, 20 atoms in the primitive cell, 10.46 Å³ per atom, 3.59 g/cm³", "Neighbours: Na has 8 O (6 at 2.35 to 2.41 and 2 at 2.78 Å). V has 6 O (2 at 1.93, 2 at 2.04 and 2 at 2.06 Å) [VO₆ octahedron, angles 82 to 96°]. Si has 4 O at 1.59 to 1.64 Å [SiO₄ tetrahedron, angles 105 to 117°]. O1 has 1 Si at 1.62 Å, 2 V at 2.04 and 2.06 Å and 1 Na at 2.35 Å. O2 has 1 Si at 1.59 Å, 1 V at 1.93 Å (Si–O–V 147°) and 1 Na at 2.38 Å. O3 has 2 Si at 1.63 and 1.64 Å (139° apart) and 2 Na at 2.41 and 2.78 Å. The shortest Na–Si distance is 3.00 Å, Si–Si 3.07 Å, V–V 3.09 Å, Na–V 3.19 Å and V–Si 3.21 Å.", "Formation energy: −2.846 eV per atom, from bcc Na (space group Im-3m), bcc V (space group Im-3m, ferromagnetic in the lowest state that our search found in HSEsol, unlike the real metal), Si (space group Fd-3m) and O₂ molecules.", "Magnetism: antiferromagnetic, with no net moment. Spins are opposed in all of the V–V pairs at 3.09 Å. The spins form alternating (001) layers, 2.5 Å apart. The moments within atomic spheres, whose radii are about 0.4 of each atom's shortest bond and so grow with it, are V ±1.50 μB. r²SCAN searched the magnetic orders from 11 collinear starts, and its best with opposed spins was then relaxed in HSEsol, as were parallel spins. In HSEsol it lies 8.8 meV per V below them. In r²SCAN itself, the best order with opposed spins lies 10.2 meV per V below parallel spins.", "r²SCAN had relaxed the crystal to 10.67 Å³ per atom.", "Band gap (HSEsol): 3.19 eV, indirect, from the zone-boundary point k = (0.5, 0.5, 0) to the zone-boundary point k = (1, 0, 0). The least direct gap is 3.20 eV, at the zone-boundary point k = (1, 0, 0). On this structure r²SCAN's gap is 1.05 eV, and direct. Here k is in the reciprocal axes of the conventional cell."]}, "run_times": {"this_calculation": ["r²SCAN single point, 6 runs (20 atoms): from 5 s (60 k-points, light settings) to 14 s (30 k-points, spin-polarised) on 4 vCPUs (AMD EPYC), summing to 64 s.", "r²SCAN single point, 14 runs (spin-polarised): from 9 s (40 atoms, 32 k-points, light settings) to 27 s (20 atoms, 175 k-points) on 16 vCPUs, summing to 3.7 min.", "r²SCAN relaxation, 2 runs (20 atoms, spin-polarised, 6 steps): 17 s (45 k-points) and 18 s (90 k-points) on 16 vCPUs (Intel Xeon).", "HSEsol single point, 4 runs (20 atoms, 30 k-points, spin-polarised): 2.2 to 5.7 min each on 16 vCPUs, summing to 15 min.", "PBEsol+U single point, 4 runs (20 atoms, 12 k-points, spin-polarised): 5 to 6 s each on 4 vCPUs (AMD EPYC), summing to 22 s.", "PBEsol+U search for the lowest filling of the orbitals, 2 runs (20 atoms, 12 k-points, spin-polarised, light settings): 21 to 40 s each on 4 vCPUs (AMD EPYC).", "HSEsol relaxation, 2 runs (20 atoms, 30 k-points, spin-polarised): 8.3 min (5 steps) and 12 min (4 steps) on 16 vCPUs.", "r²SCAN single point with band energies, 2 runs (20 atoms, 175 k-points, spin-polarised): 29 s (bands at 32 k-points) and 55 s (bands at 107 k-points) on 16 vCPUs.", "HSEsol single point with band energies (20 atoms, 36 k-points, bands at 3 k-points, spin-polarised): 2.6 min on 16 vCPUs (AMD EPYC).", "Together these used 12 vCPU-hours."]}}